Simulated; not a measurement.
{"formula": "GeSiSe3", "space_group": "C2/m", "property": "relaxed structure and formation energy", "method": {"name": "r²SCAN+rVV10", "program": "dft", "known_error": "On layered crystals in our tests, it missed measured formation enthalpies by 0.08 eV per atom and volumes by 1.9% on average. Its competing phases and elements may have used any of our builds. Put on one zero, their energies agreed within 0.13 meV per atom in nine of ten, but about one magnetic run in fifty ended in another state."}, "notes": ["The hull is built from a list of measured and predicted phases of these elements, in the same method. Most of those were relaxed by a learned potential and then loosely by DFT, which in a few left the potential's cell as it was.", "A label such as Se1 counts that element's sites, in the structure's order.", "Our list of phases has no other structure of this formula, so none was compared."], "caution": "Some of these results are doubtful; see the notes after them.", "structure": {"cell": {"a": 11.943, "b": 3.627, "c": 11.646, "beta": 91.08}, "sites": [["Ge", "4i", 0.101, 0, 0.1245], ["Si", "4i", 0.3911, 0, 0.296], ["Se", "4i", 0.1478, 0, 0.5868], ["Se", "4i", 0.312, 0, 0.1205], ["Se", "4i", 0.4155, 0, 0.7193]], "relaxed_in": "r²SCAN+rVV10", "before_relaxation": {"source": "a calculated one from the Alexandria database", "space_group": "C2/m", "cell": {"a": 12.102, "b": 3.67, "c": 12.735, "beta": 90.59}, "sites": [["Ge", "4i", 0.1001, 0, 0.1151], ["Si", "4i", 0.3889, 0, 0.2749], ["Se", "4i", 0.1505, 0, 0.6166], ["Se", "4i", 0.3112, 0, 0.1128], ["Se", "4i", 0.4183, 0, 0.7401]]}}, "values": {"formation_energy_eV_per_atom": -0.336, "energy_above_hull_meV_per_atom": 63, "cohesive_energy_eV_per_atom": 3.73, "band_gap_eV": 1.06, "gap_is_direct": false, "least_direct_gap_eV": 1.09, "density_g_per_cm3": 4.45, "volume_Å3_per_atom": 25.22, "magnetic_order": "none", "dimensions_of_bonding": 2, "is_polar": false, "nearest_neighbours_Å": {"Si–Se": 2.24, "Ge–Se": 2.52}, "neighbours": {"Ge": "3 Se (1 at 2.52 and 2 at 2.58 Å) [GeSe₃ trigonal pyramid]", "Si": "4 Se (1 at 2.24 and 3 at 2.32 Å) [SiSe₄ tetrahedron, angles 103 to 117°]", "Se1": "2 Si at 2.32 Å (103° apart)", "Se2": "1 Si at 2.24 Å and 1 Ge at 2.52 Å (Si–Se–Ge 113°)", "Se3": "1 Si at 2.32 Å and 2 Ge at 2.58 Å"}, "shortest_distances_of_other_pairs_Å": {"Ge–Ge": 3.63, "Si–Si": 3.63, "Ge–Si": 3.71}, "lowest_mixture_of_other_formulas": [{"formula": "SiSe2", "space_group": "P2_1/c", "share_of_atoms": 0.6, "formation_energy_eV_per_atom": -0.504, "structure_is_by_analogy": true}, {"formula": "GeSe", "space_group": "R-3m", "share_of_atoms": 0.4, "formation_energy_eV_per_atom": -0.242, "structure_is_from": "Alexandria"}], "energy_above_that_mixture_meV_per_atom": 63}, "notes_on_the_results": {"notes": ["DFT reaches this structure both by itself and after a learned potential has taken the relaxation's first steps. No distortion of lower symmetry was looked for, except any that an order of spins or orbitals brings, so the crystal may be unstable against one.", "Through its 3 Se, Ge shares corners with 2 Ge (Ge–Se–Ge 89°) and 3 Si. Through its 4 Se, Si shares corners with 3 Ge and 2 Si (Si–Se–Si 103°).", "The strongest bonds, judged by their lengths, form layers, and the shortest contact between those is Ge–Se at 3.55 Å.", "The formation energy is relative to diamond Ge, diamond Si and trigonal Se.", "The SiSe₂ in the mixture lies 15 meV per atom below a measured form, which is in space group Ibam (COD 2107125).", "The GeSe in the mixture lies 29 meV per atom below a measured form, which is in space group Pnma (COD 1528768).", "No moments survive from a start with parallel spins.", "The band gap is indirect, from the zone-boundary point k = (1, 0, 0) to the zone-boundary point k = (1, 0, −0.5). At their nearest, the two edges' k-points lie 0.27 Å⁻¹ apart. The least direct gap lies at the zone-boundary point k = (1, 0, −0.5). Here k is in the reciprocal axes of the conventional cell.", "At its size, the gap in r²SCAN+rVV10 is typically 20 to 40% too narrow, by our tests, and can be under half the real one."]}, "run_times": {"relaxation_and_ground_state": ["The learned potential PET-MAD, first guess at the structure, which DFT may not use (10 atoms): 15 s on 4 vCPUs (Intel Xeon).", "r²SCAN+rVV10 single point, 2 runs (10 atoms, spin-polarised): 13 s (48 k-points) and 14 s (40 k-points) on 4 vCPUs (AMD EPYC 9R45).", "r²SCAN+rVV10 relaxation, 4 runs (10 atoms): from 12 s (24 k-points, 6 steps) to 32 s (48 k-points, 10 steps) on 4 vCPUs, summing to 78 s.", "r²SCAN+rVV10 single point with band energies, 2 runs (10 atoms, 48 k-points): 10 s (bands at 10 k-points) and 16 s (bands at 98 k-points) on 4 vCPUs (AMD EPYC).", "r²SCAN+rVV10 single point with band energies (10 atoms, 48 k-points, bands at 31 k-points): 8 s on 16 vCPUs (Intel Xeon).", "Together these used 12 vCPU-minutes."]}}